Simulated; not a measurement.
{"formula": "HfCo3B2", "space_group": "P6/mmm", "property": "surface energy and work function", "of": {"face": "(1 0 -1 1)", "terminations": ["Co, with B at 0.41 Å beneath it as cut", "B, with HfCo2 at 0.81 Å beneath it as cut"]}, "method": {"name": "r²SCAN on a slab", "program": "dft", "known_error": "In our r²SCAN tests, work functions were 0.2 eV too low on average and up to 0.7 (37 faces of 16 crystals), and five elements' mean surface energies within 21% of measurement; compounds' are untested."}, "notes": ["The slab has no spin, so any moment that Co would take up at the face is left out.", "The surface stress is rough: in our test on one face of a metal, it went from 0.8 to 1.9 N/m with the mesh and the thickness.", "The slab's two sides differ, so its energy and stress are their means, and any pair of numbers is in the order of the terminations.", "The slab is bare and stoichiometric. A learned potential (PET-OMat) chose its cut and starting positions, from which r²SCAN relaxed it, with its middle held. A reconstruction may have been missed, and no other thickness was tried.", "The values leave out spin–orbit coupling.", "The remaining notes are on the crystal's structure and ground state.", "A real form can lie above another if it is made at high pressure or temperature. DFT can also misrank two forms, as r²SCAN puts rutile above anatase, and hcp Co above bcc.", "r²SCAN puts the magnetic metals Cr, Fe and Co too low in energy beside many of their compounds, so one that has been made can seem unstable, most of all where that element is among its competing phases."], "caution": "The crystal's structure or ground state is in some doubt; see the notes after the results.", "values": {"mean_surface_energy_J_per_m2": 3.1, "work_function_eV": [4.62, 4.58], "mean_tensile_surface_stress_averaged_over_directions_N_per_m": 1.4, "outer_atoms_move_out_from_slab_middle_A": [{"Co": -0.24}, {"B": -0.22}]}, "structure": {"cell": {"a": 4.791, "c": 3.025}, "sites": [["Hf", "1a", 0, 0, 0], ["Co", "3g", 0.5, 0, 0.5], ["B", "2c", "1/3", "2/3", 0]], "relaxed_in": "r²SCAN", "starting_structure": "a measured one from the Crystallography Open Database", "slab": {"atoms": 30, "thickness_A": 12.2, "surface_cell": {"a": 4.79, "b": 5.67, "gamma": 65.0}}}, "ground_state": {"method": "r²SCAN", "program": "dft", "energy_above_hull_meV_per_atom": 47, "magnetic_order": "none"}, "notes_on_the_results": {"notes": ["The cut breaks 24.4 Co–B (2.05 Å), 24.4 Hf–Co (2.83 Å), 8.1 Co–Co (2.40 Å), 8.1 Hf–B (2.77 Å) and 4.1 Hf–Hf (3.03 Å) bonds per nm², for the two new faces together.", "Another cut of this face gives 3.1 J/m².", "The remaining notes are on the crystal's structure and ground state.", "Another structure of this formula, one from the Materials Project in space group R-3m, lies 15 meV per atom below the crystal."]}, "run_times": {"this_property": ["The learned potential PET-OMat, first guess at the structure, which DFT may not use (6 atoms): 9 s on 4 vCPUs (AMD EPYC).", "The learned potential PET-OMat, screening and relaxations of candidate slabs, 4 runs (at most 112 atoms): from 73 s (1 face) to 5.9 min (11 faces) on 16 vCPUs (AMD EPYC), summing to 11 min.", "r²SCAN relaxation in a fixed cell, 5 runs (cell with vacuum): from 23 s (30 atoms, 64 k-points, 5 steps) to 2.3 min (60 atoms, 35 k-points, 6 steps) on 16 vCPUs (AMD EPYC), summing to 5.7 min.", "r²SCAN single point, 7 runs: from 20 s (12 atoms, 1,848 k-points) to 2.5 min (60 atoms, 70 k-points, cell with vacuum) on 16 vCPUs (AMD EPYC), summing to 9.1 min.", "r²SCAN single point, 3 runs (6 atoms): from 13 s (3,168 k-points) to 43 s (3,888 k-points) on 4 vCPUs (AMD EPYC), summing to 99 s.", "Together these used 6.9 vCPU-hours.", "These runs were for 5 cuts of its faces together."]}}